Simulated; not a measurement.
{"formula": "Y2Pt3Zn", "space_group": "P6_3/mmc", "property": "optical response and colour of a metal", "method": {"name": "r²SCAN", "program": "dft", "known_error": "In our tests on 21 metals, its reflectance near 633 nm missed the measured one by 4 percentage points in the median, but by 19 to 28 in copper, TiN and AuAl₂, and in an earlier test by 38 in VN."}, "notes": ["The spectrum is that of independent particles, without local fields or spin–orbit coupling. The free electrons' damping isn't calculated, but taken as 0.1 eV. The transitions between bands are smeared by 0.1 eV, and their lifetimes, which would smooth peaks and dips, are left out.", "A reflectance is a flat surface's at normal incidence, and the colour is that of its mirror reflection in daylight. They and ε are means over polarisations. The film is free-standing and has that mean ε, and the sunlight is AM1.5G. The sphere is far smaller than the wavelength, and a value for a range is a mean over photon energy. The dip is the lowest clear local minimum from 390 to 750 nm, and its place is only rough.", "The lowest plasmon is taken as the first energy at which ε₁ rises through zero with an ε₂ under 2, or under 5 if that zero is sharp. The strongest peak of energy loss can lie far higher. Over 8 eV ε₁ often grazes zero, so the plasmon can be many eV wide, and another zero could have counted. Its energy hasn't been tested against measurement."], "values": {"unscreened_plasma_energy_of_free_electrons_eV": 4.03, "least_unscreened_plasma_energy_over_polarisations_eV": 3.26, "polarisation_of_plasmon_and_onset": "along c", "lowest_plasmon_eV": 11.75, "interband_onset_eV": null, "reflectance_percent": {"450 nm": 55, "550 nm": 54, "633 nm": 52, "650 nm": 53}, "permittivity_at_633_nm": {"ε1": 2.2, "ε2": 21}, "dip_in_reflectance": {"wavelength_nm": 610, "reflectance_percent": 51}, "interband_ε2": {"0.5 eV": 48, "0.75 eV": 31, "1 eV": 29, "1.25 eV": 24, "1.5 eV": 22, "2 eV": 21, "3 eV": 13, "5 eV": 7.2}, "colour_CIELAB": {"L*": 78, "a*": -2, "b*": -1, "C*": 2}, "sunlight_absorbed_by_an_opaque_piece_percent": 42, "daylight_through_a_10_nm_film_percent": 21, "width_of_hyperbolic_range_eV": 0.0, "absorption_of_a_small_sphere_in_water_um2_per_um3": {"400 to 700 nm": 14, "700 to 1350 nm": 5.4}, "mean_interband_ε2_from_800_to_2500_nm": 29}, "structure": {"cell": {"a": 5.534, "c": 8.315}, "sites": [["Y", "4f", "1/3", "2/3", 0.0586], ["Pt", "6h", 0.8323, 0.6646, 0.25], ["Zn", "2a", 0, 0, 0]], "relaxed_in": "r²SCAN", "starting_structure": "a calculated one from the Alexandria database"}, "ground_state": {"method": "r²SCAN", "program": "dft", "energy_above_hull_meV_per_atom": 38, "magnetic_order": "none"}, "notes_on_the_results": {"notes": ["The free electrons' plasma energy is 4.03 eV (3.3 across c and 5.2 along c). The plasmon is given for light polarised along c, where the crystal conducts best. That polarisation's ε₁ first rises through zero at 1.84 eV, but with an ε₂ of 13 that is too damped to count as a plasmon. The lowest zero that is sharp, or has little loss, is the plasmon at 11.75 eV.", "For light polarised along c, the ε₂ of the transitions between bands is already over 1 at 0.3 eV, the lowest energy that is looked at, so no onset is given. A clear window, in which it stays under 1 just above the plasmon, is looked for only where the plasmon lies under 5 eV.", "At 633 nm, by axis, ε is 2.6 + 25i across c and 1.6 + 12i along c. Depending on the polarisation, it reflects 56% across c and 44% along c, a contrast of 12 points.", "The absorption of a small sphere of it in water has no strong, clear peak between 0.5 and 5 eV, but rises to 66 μm² per μm³ by 5 eV. The sphere's plasmon needs ε₁ near −3.5 and a small ε₂.", "From 5.57 eV to 6.82 eV, ε₁ is negative for one polarisation and positive for another, and that is the widest of several such stretches. But to count as hyperbolic it has to be larger in size than ε₂ in both, and no such range is 0.05 eV wide. Within that stretch it comes nearest at 6.20 eV, where ε is 1.1 + 5.4i across c and −2.4 + 8.4i along c."]}, "run_times": {"this_property": ["r²SCAN single point with independent-particle optics (12 atoms, 384 k-points, 207 bands, k·p interpolation between the k-points): 2.8 min on 4 vCPUs (AMD EPYC)."]}}